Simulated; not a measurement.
{"formula": "Nb2FeNiSn2", "space_group": "I-42d", "property": "band gap", "method": {"name": "HSE06, without phonons or spin–orbit coupling, but for the values that name the coupling", "program": "dft", "known_error": "In our tests on eight compounds of Cr, Fe, Co or Ni without moments, HSE06's gap was always wider than the measured one, by 0.5 to 2.3 eV, about as much as it lay above plain r²SCAN's."}, "notes": ["HSE06's band edges were sought on its k-mesh, at points where the ground state's bands lie at or near their edges, and where its own levels pointed to a narrower gap. So a place that symmetry doesn't fix is usually taken from those bands, and is only rough.", "The change that spin–orbit coupling makes to the gap is from HSE06 made self-consistent with it.", "Coordinates of k are in the reciprocal axes of the conventional cell."], "values": {"band_gap_eV": 0.66, "gap_type": "indirect", "valence_top_at": "near k = (0.47, 0.47, 0.59)", "conduction_bottom_at": "near k = (0, 0, 0.78)", "least_direct_gap_eV": 1.21, "least_direct_gap_at": "near k = (0, 0, 0.28)", "band_gap_with_spin_orbit_eV": 0.62, "least_direct_gap_with_spin_orbit_eV": 1.2}, "structure": {"cell": {"a": 5.955, "c": 11.897}, "sites": [["Nb", "8d", 0.2378, 0.25, 0.125], ["Fe", "4a", 0, 0, 0], ["Ni", "4b", 0, 0, 0.5], ["Sn", "8d", 0.745, 0.25, 0.125]], "relaxed_in": "r²SCAN", "starting_structure": "a calculated one from the Open Quantum Materials Database"}, "ground_state": {"method": "r²SCAN", "program": "dft", "energy_above_hull_meV_per_atom": 0, "band_gap_eV": 0.54, "band_gap_with_spin_orbit_eV": 0.53, "magnetic_order": "none"}, "run_times": {"this_property": ["HSE06 single point with band energies, 2 runs (12 atoms): 22 s (16 k-points, bands at 3 k-points) and 58 s (75 k-points, bands at 8 k-points) on 16 vCPUs (AMD EPYC).", "HSE06+SOC single point with band energies (12 atoms, 16 k-points, bands at 3 k-points): 3.9 min on 16 vCPUs (AMD EPYC).", "Together these used 84 vCPU-minutes."]}}